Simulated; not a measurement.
{"formula": "Cs2PtSb2", "space_group": "Cmcm", "property": "Bader charges", "method": {"name": "r²SCAN+rVV10, with Bader's analysis of the density", "program": "our DFT code", "known_error": "In our tests on over 100 crystals, our DFT code's and VASP's mean charges of an element differed by 0.01 e in the median, and by about 0.3 e at most, in perchlorates, where our DFT code's match a calculation with all the electrons."}, "notes": ["A Bader charge is not an oxidation state: in a salt it's usually smaller, and in an alloy it also counts how the atoms share the space.", "Our own script averages the atoms' charges, and gives any maximum of the density on a bond between two like atoms of a non-metal or metalloid to those atoms.", "The values leave out spin–orbit coupling.", "The remaining notes are on the crystal's structure and ground state.", "Without spin–orbit coupling, a narrow gap in r²SCAN+rVV10 of a compound of Sb, Te, Hg or Tl can be too wide as well as too narrow."], "structure": {"cell": {"a": 7.438, "b": 15.009, "c": 6.873}, "sites": [["Cs", "4c", 0, 0.1972, 0.25], ["Cs", "4c", 0, 0.6042, 0.25], ["Pt", "4a", 0, 0, 0], ["Sb", "8g", 0.1884, 0.9015, 0.25]], "relaxed_in": "r²SCAN+rVV10", "starting_structure": "a calculated one from the Materials Project"}, "values": {"mean_charges_e": {"Cs": 0.72, "Pt": -0.85, "Sb": -0.3}, "mean_basin_volumes_Å3": {"Cs": 39.8, "Pt": 27.5, "Sb": 42.3}}, "ground_state": {"method": "r²SCAN+rVV10", "program": "our DFT code", "energy_above_hull_meV_per_atom": 0, "magnetic_order": "none"}, "run_times": {"this_property": ["Our DFT code, r²SCAN+rVV10 single point with Bader charges (10 atoms, 96 k-points): 33 s on 4 vCPUs (AMD EPYC)."]}}